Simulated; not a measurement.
{"formula": "Zr4CrBi2", "space_group": "I4/mcm", "property": "electric field gradients and quadrupole couplings", "method": {"name": "r²SCAN", "program": "dft", "known_error": "In our tests on 74 crystals, none a known magnet or with a U, 83 quadrupole couplings lay typically 10% from the measured ones, but small ones can be far off, and in four salts with nearly degenerate d orbitals Fe's Mössbauer splittings were mostly 1.6 to 3 times too large."}, "notes": ["The gradients are for atoms at rest. Vzz is the tensor's principal value of largest size. A coupling is the size of eQVzz/h, for the isotope's tabulated quadrupole moment Q (Stone, IAEA, INDC(NDS)-0833, 2021, and for Bi arXiv:2503.19488). The gradients are calculated with harder PAW data than usual, which can change the gradients at elements other than Bi by about a tenth.", "Spin–orbit coupling is left out, which can move the gradients at and beside Bi. In our tests it moved some heavy elements' by next to nothing, and Bi's in Bi₂Se₃ by over half.", "The gradients are those of the magnetic state, whose order, uneven filling of the orbitals or slight distortion can give a site a gradient or an asymmetry that the structure's symmetry forbids. Where it makes a site's atoms differ, the largest is given. An NQR line leaves out the hyperfine field of that order, which would split it.", "The remaining notes are on the crystal's structure and ground state.", "r²SCAN puts the magnetic metals Cr, Fe and Co too low in energy beside many of their compounds, so one that has been made can seem unstable, most of all where that element is among its competing phases.", "r²SCAN can give a metal moments that are too large, or that the real one lacks, and can choose the wrong order."], "caution": "Some of these results are doubtful; see the notes after them.", "structure": {"cell": {"a": 11.09, "c": 5.536}, "sites": [["Zr", "16k", 0.0809, 0.1963, 0], ["Cr", "4a", 0, 0, 0.25], ["Bi", "8h", 0.1414, 0.6414, 0]], "relaxed_in": "r²SCAN", "starting_structure": "a guess, made by putting other elements into another crystal's structure, and relaxing or resizing it with learned potentials"}, "values": {"sites": {"Zr": {"Vzz_1e21_V_per_m2": 2.81, "asymmetry": 0.6, "isotope": "91Zr", "quadrupole_coupling_size_MHz": 12.0, "highest_NQR_line_MHz": 3.39}, "Cr": {"Vzz_1e21_V_per_m2": -1.02, "asymmetry": 0.0, "isotope": "53Cr", "quadrupole_coupling_size_MHz": 3.71, "highest_NQR_line_MHz": 1.86}, "Bi": {"Vzz_1e21_V_per_m2": 30.6, "asymmetry": 0.3, "Vzz_axis": "along c", "isotope": "209Bi", "quadrupole_coupling_size_MHz": 312, "highest_NQR_line_MHz": 51.6}}}, "ground_state": {"method": "r²SCAN", "program": "dft", "energy_above_hull_meV_per_atom": 7, "magnetic_order": "ferrimagnetic"}, "notes_on_the_results": {"notes": ["By Löwdin's projections, Bi's p orbital along the axis of Vzz holds 1.24 electrons, and the two across it 1.28 each on average. These counts move charge from anions to cations, so they compare only between sites with like neighbours, and to about 0.03 electron. In our tests an imbalance of under 0.2 electron followed the gradient poorly.", "At Zr and Cr, a coarser mesh of k-points may change the gradient by up to a quarter, or by 0.04 × 10²¹ V/m² where it is small."]}, "run_times": {"this_property": ["r²SCAN single point with electric field gradients, 2 runs (14 atoms, spin-polarised, 800 eV cutoff): 2.0 min (320 k-points) and 3.8 min (648 k-points) on 16 vCPUs (AMD EPYC).", "r²SCAN single point (14 atoms, 320 k-points, spin-polarised): 59 s on 16 vCPUs (AMD EPYC).", "Together these used 1.8 vCPU-hours."]}}